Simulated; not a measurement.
{"formula": "SrCr2O7", "space_group": "P4_2/nmc", "property": "spin–orbit splittings at the band edges", "method": {"name": "r²SCAN with spin–orbit coupling", "program": "dft", "known_error": "In our tests on 11 semiconductors with no atom heavier than tellurium, r²SCAN's split-off energies were typically 5% under the measured ones (in Carrier and Wei, arXiv:cond-mat/0403409), while its gaps are usually too narrow, and its spin splittings have had only one test against measurement (Sakano et al., arXiv:1205.3005)."}, "notes": ["The bands, and so the gap, were made self-consistent with spin–orbit coupling, with no atom moved.", "The crystal has an inversion, which with time reversal keeps every level twofold, so no band's spins are split.", "The remaining notes are on the crystal's structure and ground state.", "In a chromate or an alkali metal's vanadate, the gap in r²SCAN can be too wide, as four were by 15 to 23% in our tests."], "values": {"r²SCAN_gap_without_the_coupling_eV": 2.79, "r²SCAN_gap_with_the_coupling_eV": 2.79, "valence_top_at": "A", "conduction_bottom_at": "Γ", "valence_spin_splitting_meV": 0, "valence_spin_splitting_coefficient_α_eV_Å": 0, "conduction_spin_splitting_meV": 0, "conduction_spin_splitting_coefficient_α_eV_Å": 0}, "structure": {"origin_choice": 2, "cell": {"a": 11.153, "c": 9.598}, "sites": [["Sr", "8f", 0.0509, 0.9491, 0.25], ["Cr", "8g", 0.25, 0.1115, 0.517], ["Cr", "8g", 0.25, 0.6005, 0.9471], ["O", "4c", 0.75, 0.25, 0.1064], ["O", "4d", 0.25, 0.25, 0.4302], ["O", "8g", 0.25, 0.0059, 0.3988], ["O", "8g", 0.25, 0.5983, 0.1172], ["O", "16h", 0.0356, 0.6319, 0.6101], ["O", "16h", 0.1053, 0.1336, 0.1134]], "relaxed_in": "r²SCAN", "starting_structure": "a measured one from the Crystallography Open Database"}, "ground_state": {"method": "r²SCAN", "program": "dft", "energy_above_hull_meV_per_atom": 0, "magnetic_order": "none"}, "notes_on_the_results": {"notes": ["Without the coupling, neither edge is a threefold level that lies clear of the other bands, so no split-off energy is given."]}, "run_times": {"this_property": ["r²SCAN+SOC single point with band energies (80 atoms, 8 k-points, with a search for the band edges over many further k-points): 1.9 min on 16 vCPUs (AMD EPYC)."]}}